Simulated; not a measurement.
{"formula": "KNaPbF6", "space_group": "P-31c", "property": "band gap", "method": {"name": "HSE06, without phonons or spin–orbit coupling, but for the values that name the coupling", "program": "dft"}, "notes": ["The change that spin–orbit coupling makes to the gap is from HSE06 made self-consistent with it."], "caution": "The crystal's structure or ground state is in some doubt; see the notes after the results.", "values": {"band_gap_eV": 5.84, "gap_type": "direct", "valence_top_at": "Γ", "conduction_bottom_at": "Γ", "least_direct_gap_eV": 5.84, "band_gap_with_spin_orbit_eV": 5.84, "least_direct_gap_with_spin_orbit_eV": 5.84}, "structure": {"cell": {"a": 5.865, "c": 10.874}, "sites": [["K", "2b", 0, 0, 0], ["Na", "2c", "1/3", "2/3", 0.25], ["Pb", "2d", "2/3", "1/3", 0.25], ["F", "12i", 0.0282, 0.3814, 0.6447]], "relaxed_in": "r²SCAN", "starting_structure": "a calculated one from the Alexandria database"}, "ground_state": {"method": "r²SCAN", "program": "dft", "energy_above_hull_meV_per_atom": 18, "band_gap_eV": 4.56, "band_gap_with_spin_orbit_eV": 4.57, "magnetic_order": "none"}, "notes_on_the_results": {"notes": ["The remaining notes are on the crystal's structure and ground state.", "The crystal lies 18 meV per atom above another structure of this formula, one built by analogy with a form of KNaSnF₆, in space group Pna2_1."], "on_the_method": {"known_error": "In our tests on ten ionic halides to which it gave 4 to 6 eV, HSE06 was 1.1 to 2.6 eV narrower than the measured band gap."}}, "run_times": {"this_property": ["HSE06 single point with band energies, 2 runs (18 atoms, bands at 1 k-point): 9 s (18 k-points) and 11 s (32 k-points) on 16 vCPUs (AMD EPYC).", "HSE06+SOC single point with band energies (18 atoms, 18 k-points, bands at 1 k-point): 48 s on 32 vCPUs (Intel Xeon).", "Together these used 31 vCPU-minutes."]}}